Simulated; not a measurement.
{"formula": "Ga2HfCl4F2", "space_group": "C2/m", "property": "relaxed structure and formation energy", "method": {"name": "r²SCAN+rVV10", "program": "dft", "known_error": "On crystals of molecules or chains in our tests, it missed measured formation enthalpies by 0.07 eV per atom and volumes by 3% on average. Its competing phases and elements may have used any of our builds. Put on one zero, their energies agreed within 0.13 meV per atom in nine of ten, but about one magnetic run in fifty ended in another state."}, "notes": ["The values with spin–orbit coupling rest on a further run, with no atom moved. All the others leave it out.", "The hull is built from a list of measured and predicted phases of these elements, in the same method. Most of those were relaxed by a learned potential and then loosely by DFT, which in a few left the potential's cell as it was.", "In our tests the cohesive energies of 22 transition metals missed by 0.4 eV per atom on average, and a compound carries its elements' errors in proportion.", "Our list of phases has no other structure of this formula, so none was compared.", "The gap of a halide in r²SCAN+rVV10 is typically 25 to 35% too narrow, by our tests."], "caution": "Some of these results are doubtful; see the notes after them.", "structure": {"cell": {"a": 10.944, "b": 7.083, "c": 5.404, "beta": 100.28}, "sites": [["Ga", "4i", 0.2814, 0, 0.6545], ["Hf", "2a", 0, 0, 0], ["Cl", "8j", 0.1065, 0.2438, 0.795], ["F", "4i", 0.1404, 0, 0.2907]], "relaxed_in": "r²SCAN+rVV10", "before_relaxation": {"source": "a calculated one from the Alexandria database", "space_group": "C2/m", "cell": {"a": 12.413, "b": 7.473, "c": 5.675, "beta": 102.32}, "sites": [["Ga", "4i", 0.2426, 0, 0.6698], ["Hf", "2a", 0, 0, 0], ["Cl", "8j", 0.1025, 0.2319, 0.8269], ["F", "4i", 0.1178, 0, 0.3003]]}}, "values": {"formation_energy_eV_per_atom": -2.047, "energy_above_hull_meV_per_atom": 119, "cohesive_energy_eV_per_atom": 4.24, "band_gap_eV": 3.56, "gap_is_direct": false, "least_direct_gap_eV": 3.74, "density_g_per_cm3": 4.01, "volume_Å3_per_atom": 22.9, "magnetic_order": "none", "formation_energy_with_spin_orbit_eV_per_atom": -2.045, "band_gap_with_spin_orbit_eV": 3.55, "least_direct_gap_with_spin_orbit_eV": 3.72, "dimensions_of_bonding": 1, "is_polar": false, "nearest_neighbours_Å": {"Hf–F": 1.99, "Ga–F": 2.27, "Hf–Cl": 2.46}, "neighbours": {"Ga": "1 F at 2.27 Å and 2 Cl at 2.78 Å [GaFCl₂ trigonal pyramid]", "Hf": "2 F at 1.99 Å (180° apart) and 4 Cl at 2.46 Å [HfF₂Cl₄ octahedron]", "Cl": "1 Hf at 2.46 Å and 1 Ga at 2.78 Å (Hf–Cl–Ga 95°)", "F": "1 Hf at 1.99 Å and 1 Ga at 2.27 Å (Hf–F–Ga 173°)"}, "shortest_distances_of_other_pairs_Å": {"Ga–Hf": 3.88, "Ga–Ga": 3.92}, "lowest_mixture_of_other_formulas": [{"formula": "GaCl2", "space_group": "C2/m", "share_of_atoms": 0.333, "formation_energy_eV_per_atom": -1.258, "structure_is_by_analogy": true}, {"formula": "HfCl4", "space_group": "P2/c", "share_of_atoms": 0.278, "formation_energy_eV_per_atom": -2.168, "structure_is_from": "the Materials Project"}, {"formula": "HfF4", "space_group": "P2_1/c", "share_of_atoms": 0.278, "formation_energy_eV_per_atom": -4.119, "structure_is_by_analogy": true}, {"formula": "Ga", "share_of_atoms": 0.111}], "energy_above_that_mixture_meV_per_atom": 119}, "notes_on_the_results": {"notes": ["DFT reaches this structure both by itself and after a learned potential has taken the relaxation's first steps. No distortion of lower symmetry was looked for, except any that an order of spins or orbitals brings, so the crystal may be unstable against one.", "The crystal's relaxation moved far from the starting structure.", "Through its 2 Cl and 1 F, Ga shares an edge with 1 Hf, and a corner with 1 Hf. Through its 4 Cl and 2 F, Hf shares edges with 2 Ga, and corners with 2 Ga.", "The strongest bonds, judged by their lengths, form chains, and the shortest contact between those is Cl–F at 3.41 Å.", "The formation energy is relative to α-Ga, hcp Hf, Cl₂ molecules and F₂ molecules.", "The GaCl₂ in the mixture lies 30 meV per atom below a measured form, which is in space group Pnna (COD 2107309).", "The HfF₄ in the mixture lies 9 meV per atom below a measured form, which is in space group C2/c (COD 1539700).", "No moments survive from a start with parallel spins.", "The band gap is indirect, from the zone-boundary point k = (1, 0, 0) to Γ. The least direct gap lies at the zone-boundary point k = (1, 0, 0). Here k is in the reciprocal axes of the conventional cell."]}, "run_times": {"relaxation_and_ground_state": ["The learned potential PET-MAD, first guess at the structure, which DFT may not use (9 atoms): 24 s on 4 vCPUs (AMD EPYC).", "r²SCAN+rVV10 single point, 3 runs (9 atoms): from 9 s (30 k-points) to 17 s (48 k-points, spin-polarised) on 4 vCPUs (Intel Xeon), summing to 41 s.", "r²SCAN+rVV10 relaxation, 2 runs (9 atoms): 11 s (48 k-points, 10 steps) and 14 s (192 k-points, 2 steps) on 16 vCPUs (Intel Xeon).", "r²SCAN+rVV10 relaxation, 2 runs (9 atoms, 30 k-points): 15 s (4 steps) and 30 s (8 steps) on 4 vCPUs (Intel Xeon).", "r²SCAN+rVV10 single point with band energies (9 atoms, 50 k-points, bands at 89 k-points): 6 s on 16 vCPUs (Intel Xeon).", "r²SCAN+rVV10 single point with band energies (9 atoms, 50 k-points, bands at 15 k-points): 9 s on 4 vCPUs (Intel Xeon).", "r²SCAN+rVV10+SOC single point with band energies (9 atoms, 30 k-points, bands at 10 k-points): 6 s on 16 vCPUs (Intel Xeon).", "Together these used 18 vCPU-minutes."]}}